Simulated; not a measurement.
{"formula": "K2NaIrO4", "space_group": "I-4", "property": "Mössbauer parameters", "of": {"nucleus": "193Ir"}, "method": {"name": "r²SCAN", "program": "dft", "known_error": "These runs use the DFT code's usual PAW data, as the ground state did."}, "notes": ["The hyperfine field rests on the calculated magnetic order, leaves out its orbital and dipolar parts, which can be as large, and isn't given as a value. It has hardly been tested at this nucleus, and may be several times off.", "Spin–orbit coupling is left out, which can move the gradients at and beside Ir. In our tests it moved some heavy elements' by next to nothing, and Bi's in Bi₂Se₃ by over half.", "The gradients are those of the magnetic state, whose order, uneven filling of the orbitals or slight distortion can give a site a gradient or an asymmetry that the structure's symmetry forbids.", "The gradient at Ir depends on how its open d shell is filled, which spin–orbit coupling, left out here, can change. In our tests on four salts of Fe with nearly degenerate d orbitals, the splittings were mostly 1.6 to 3 times too large.", "The remaining notes are on the crystal's structure and ground state.", "The magnetic orders were compared without spin–orbit coupling, which is strong on Ir, and can change which is lowest.", "r²SCAN can choose the wrong magnetic order, or give one to a crystal that really has none."], "caution": "The crystal's structure or ground state is in some doubt; see the notes after the results.", "values": {"sites": {"Ir": {"isomer_shift_mm_per_s": 2.79, "quadrupole_splitting_mm_per_s": 3.37, "Vzz_1e21_V_per_m2": 21.8, "asymmetry": 0, "Vzz_axis": "along c", "contact_hyperfine_field_T": null}}}, "structure": {"cell": {"a": 6.186, "c": 6.977}, "sites": [["K", "2a", 0, 0, 0], ["K", "2c", 0, 0.5, 0.25], ["Na", "2b", 0, 0, 0.5], ["Ir", "2d", 0, 0.5, 0.75], ["O", "8g", 0.1638, 0.252, 0.7213]], "relaxed_in": "r²SCAN", "starting_structure": "a calculated one from the Alexandria database"}, "ground_state": {"method": "r²SCAN", "program": "dft", "energy_above_hull_meV_per_atom": 85, "magnetic_order": "ferromagnetic"}, "notes_on_the_results": {"notes": ["The parameters are for atoms at rest. Velocities are for the γ ray of 73 keV. The splitting has the sign of eQVzz, for the ground level's tabulated quadrupole moment Q of +751 mb (Stone, IAEA, INDC(NDS)-0833, 2021).", "At Ir the calculation gives a contact hyperfine field of −30.2 T, counted as positive along the crystal's net spin moment.", "By Löwdin's projections in the DFT code, Ir's d orbitals hold 6.84 electrons, and dxy + dx²−y² − (dxz + dyz)/2 − dz² is −1.15, with z along the axis of Vzz. These counts move charge from anions to cations, so they compare only between sites with like neighbours, and to about 0.03 electron. A positive imbalance makes Vzz more positive, but uneven p orbitals, which aren't counted, often outweigh it.", "The isomer shift is against Ir metal, from the density at the nucleus by a straight line that is fitted to the measured shifts of 7 sites. So few sites make the known error itself unsure, and five of them are complex ions, which we calculated in salts of our own choice.", "The remaining notes are on the crystal's structure and ground state.", "Without a U, the gap in r²SCAN of a compound with moments on an open d shell can be several times too narrow.", "We don't give the band gap with spin–orbit coupling, which is in doubt."]}, "run_times": {"this_property": ["r²SCAN single point with electric field gradients (8 atoms, 432 k-points, spin-polarised): 48 s on 4 vCPUs (Intel Xeon).", "r²SCAN single point (8 atoms, 432 k-points, spin-polarised): 87 s on 4 vCPUs (Intel Xeon).", "Together these used 9.0 vCPU-minutes."]}}